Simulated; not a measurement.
{"formula": "Ni3Cu3Al2", "space_group": "Pmmm", "property": "Bader charges", "method": {"name": "r²SCAN, with Bader's analysis of the density", "program": "our DFT code", "known_error": "In our tests on over 100 crystals, our DFT code's and VASP's mean charges of an element differed by 0.01 e in the median, and by about 0.3 e at most, in perchlorates, where our DFT code's match a calculation with all the electrons."}, "notes": ["Sites are numbered by element in the order of the structure's list, and are given only where an element's atoms differ by 0.05 e or more.", "A Bader charge is not an oxidation state: in a salt it's usually smaller, and in an alloy it also counts how the atoms share the space.", "Our own script averages the atoms' charges, and gives any maximum of the density on a bond between two like atoms of a non-metal or metalloid to those atoms.", "Electrons between the atoms, as in an electride, count as an atom's unless the density has a maximum there."], "values": {"mean_charges_e": {"Ni": -0.8, "Cu": -0.45, "Al": 1.87}, "charges_of_unlike_sites_e": {"Ni1": -0.85, "Ni2": -0.74, "Ni3": -0.8, "Cu1": -0.49, "Cu2": -0.43}, "mean_basin_volumes_Å3": {"Ni": 13.8, "Cu": 12.8, "Al": 5.8}}, "structure": {"cell": {"a": 3.6, "b": 3.673, "c": 6.9}, "sites": [["Ni", "1a", 0, 0, 0], ["Ni", "1c", 0, 0, 0.5], ["Ni", "1f", 0.5, 0.5, 0], ["Cu", "1h", 0.5, 0.5, 0.5], ["Cu", "2r", 0, 0.5, 0.2478], ["Al", "2s", 0.5, 0, 0.2426]], "relaxed_in": "r²SCAN", "starting_structure": "a calculated one from the Alexandria database"}, "ground_state": {"method": "r²SCAN", "program": "our DFT code", "energy_above_hull_meV_per_atom": 24, "magnetic_order": "none"}, "run_times": {"this_property": ["Our DFT code, r²SCAN single point with Bader charges (8 atoms, 968 k-points): 44 s on 4 vCPUs (AMD EPYC)."]}}